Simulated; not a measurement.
{"formula": "NdP3O9·3H2O", "space_group": "P-6", "property": "infrared spectrum", "method": {"name": "r²SCAN, from the harmonic vibrations at Γ and the Born charges", "program": "our DFT code", "known_error": "In our tests of r²SCAN on 200 measured infrared and Raman lines of 41 crystals, half of the frequencies were within 1.6% and nine in ten within 7%, soft ones worst, but no intensity was compared with a measurement; none of those tests used our PAW files with 4f in the core."}, "notes": ["By symmetry, the optical modes are 12A′ + 9E″, seen in Raman spectra alone; 9A″, seen in infrared spectra alone; and 12E′, seen in both Raman and infrared spectra.", "Only a few kinds of bond are examined in naming a mode's motion, so it may also stretch others.", "The lines are at their harmonic, transverse frequencies. Stability away from Γ wasn't calculated. Intensities are areas, averaged over directions and for a mole of the formula as it's written. A relative one has the largest as 100, and is null where symmetry forbids the line. Brackets give the direction of the field that is absorbed. Only the main shares of the kinetic energy are given.", "Harmonic stretches of bonds to H lie several per cent above the real ones.", "The remaining notes are on the crystal's structure and ground state.", "Nd is calculated as trivalent, with its 4f electrons held in the core, so their moment and levels are left out. Its PAW file is pslibrary's, regenerated with an added f projector that was set by agreement with VASP.", "The gap in r²SCAN is usually too narrow, but the 4f levels that are left out, above all Pr's and Tb's, can really lie inside a wide gap, and make the real one narrower still."], "caution": "Some of these results are doubtful; see the notes after them.", "structure": {"cell": {"a": 6.657, "c": 6.105}, "sites": [["Nd", "1a", 0, 0, 0], ["H", "6l", 0.0402, 0.4909, 0.1249], ["P", "3k", 0.3848, 0.2772, 0.5], ["O", "3j", 0.0324, 0.3977, 0], ["O", "3k", 0.4764, 0.0964, 0.5], ["O", "6l", 0.2653, 0.2595, 0.2894]], "relaxed_in": "r²SCAN", "starting_structure": "a calculated one from the Materials Project"}, "values": {"infrared_active_lines": 21, "strongest_line_cm-1": 1024, "its_intensity_km_per_mol": 3380, "total_intensity_km_per_mol": 15108, "highest_polar_longitudinal_frequency_cm-1": 3755, "lines": [{"frequency_cm-1": 63, "symmetry": "E″", "relative_intensity": null, "raman_active": true, "kinetic_energy": "O 86%"}, {"frequency_cm-1": 86, "symmetry": "A″ (∥ c)", "relative_intensity": 0, "raman_active": false, "kinetic_energy": "O 92%", "motion": "bends P₃O₉ groups"}, {"frequency_cm-1": 112, "symmetry": "E′ (⊥ c)", "relative_intensity": 2, "raman_active": true, "kinetic_energy": "O 93%", "motion": "shifts H₂O groups"}, {"frequency_cm-1": 117, "symmetry": "A′", "relative_intensity": null, "raman_active": true, "kinetic_energy": "O 88%", "motion": "shifts H₂O groups"}, {"frequency_cm-1": 133, "symmetry": "E′ (⊥ c)", "relative_intensity": 8, "raman_active": true, "kinetic_energy": "Nd 51%, O 33%"}, {"frequency_cm-1": 147, "symmetry": "E″", "relative_intensity": null, "raman_active": true, "kinetic_energy": "O 93%"}, {"frequency_cm-1": 164, "symmetry": "A″ (∥ c)", "relative_intensity": 6, "raman_active": false, "kinetic_energy": "Nd 64%, O 26%"}, {"frequency_cm-1": 170, "symmetry": "A′", "relative_intensity": null, "raman_active": true, "kinetic_energy": "O 71%, P 27%", "motion": "turns P₃O₉ groups"}, {"frequency_cm-1": 221, "symmetry": "E″", "relative_intensity": null, "raman_active": true, "kinetic_energy": "O 84%, H 16%", "motion": "shifts H₂O groups"}, {"frequency_cm-1": 250, "symmetry": "A″ (∥ c)", "relative_intensity": 2, "raman_active": false, "kinetic_energy": "O 86%", "motion": "shifts H₂O groups"}, {"frequency_cm-1": 270, "symmetry": "E′ (⊥ c)", "relative_intensity": 1, "raman_active": true, "kinetic_energy": "O 76%", "motion": "shifts H₂O groups"}, {"frequency_cm-1": 277, "symmetry": "A′", "relative_intensity": null, "raman_active": true, "kinetic_energy": "O 87%", "motion": "shifts H₂O groups"}, {"frequency_cm-1": 302, "symmetry": "E′ (⊥ c)", "relative_intensity": 3, "raman_active": true, "kinetic_energy": "O 77%, P 21%", "motion": "bends P₃O₉ groups"}, {"frequency_cm-1": 303, "symmetry": "E″", "relative_intensity": null, "raman_active": true, "kinetic_energy": "H 70%, O 24%", "motion": "turns H₂O groups"}, {"frequency_cm-1": 305, "symmetry": "A″ (∥ c)", "relative_intensity": 3, "raman_active": false, "kinetic_energy": "O 93%", "motion": "bends P₃O₉ groups"}, {"frequency_cm-1": 351, "symmetry": "A′", "relative_intensity": null, "raman_active": true, "kinetic_energy": "O 86%", "motion": "bends P₃O₉ groups"}, {"frequency_cm-1": 358, "symmetry": "E′ (⊥ c)", "relative_intensity": 8, "raman_active": true, "kinetic_energy": "O 96%", "motion": "bends P₃O₉ groups"}, {"frequency_cm-1": 366, "symmetry": "E″", "relative_intensity": null, "raman_active": true, "kinetic_energy": "O 66%, H 24%", "motion": "bends P₃O₉ groups"}, {"frequency_cm-1": 389, "symmetry": "A″ (∥ c)", "relative_intensity": 6, "raman_active": false, "kinetic_energy": "H 87%", "motion": "turns H₂O groups"}, {"frequency_cm-1": 436, "symmetry": "E′ (⊥ c)", "relative_intensity": 32, "raman_active": true, "kinetic_energy": "H 90%", "motion": "turns H₂O groups"}, {"frequency_cm-1": 439, "symmetry": "E″", "relative_intensity": null, "raman_active": true, "kinetic_energy": "H 60%, O 32%", "motion": "turns H₂O groups"}, {"frequency_cm-1": 472, "symmetry": "A″ (∥ c)", "relative_intensity": 8, "raman_active": false, "kinetic_energy": "H 54%, O 38%"}, {"frequency_cm-1": 475, "symmetry": "A′", "relative_intensity": null, "raman_active": true, "kinetic_energy": "O 50%, P 49%", "motion": "bends P₃O₉ groups"}, {"frequency_cm-1": 488, "symmetry": "E′ (⊥ c)", "relative_intensity": 27, "raman_active": true, "kinetic_energy": "O 64%, P 32%", "motion": "bends P₃O₉ groups"}, {"frequency_cm-1": 500, "symmetry": "E″", "relative_intensity": null, "raman_active": true, "kinetic_energy": "O 53%, H 30%, P 17%", "motion": "bends P₃O₉ groups"}, {"frequency_cm-1": 576, "symmetry": "A″ (∥ c)", "relative_intensity": 0, "raman_active": false, "kinetic_energy": "O 48%, H 40%", "motion": "bends P₃O₉ groups"}, {"frequency_cm-1": 598, "symmetry": "A′", "relative_intensity": null, "raman_active": true, "kinetic_energy": "O 92%", "motion": "bends P₃O₉ groups"}, {"frequency_cm-1": 622, "symmetry": "A′", "relative_intensity": null, "raman_active": true, "kinetic_energy": "H 46%, P 29%, O 25%"}, {"frequency_cm-1": 661, "symmetry": "A′", "relative_intensity": null, "raman_active": true, "kinetic_energy": "H 40%, P 31%, O 29%"}, {"frequency_cm-1": 752, "symmetry": "E′ (⊥ c)", "relative_intensity": 23, "raman_active": true, "kinetic_energy": "P 63%, O 37%", "motion": "stretches P–O"}, {"frequency_cm-1": 922, "symmetry": "A′", "relative_intensity": null, "raman_active": true, "kinetic_energy": "O 89%", "motion": "stretches P–O antisymmetrically"}, {"frequency_cm-1": 1024, "symmetry": "E′ (⊥ c)", "relative_intensity": 100, "raman_active": true, "kinetic_energy": "O 79%, P 21%", "motion": "stretches P–O"}, {"frequency_cm-1": 1105, "symmetry": "E′ (⊥ c)", "relative_intensity": 12, "raman_active": true, "kinetic_energy": "O 84%, P 16%", "motion": "stretches P–O symmetrically"}, {"frequency_cm-1": 1176, "symmetry": "A′", "relative_intensity": null, "raman_active": true, "kinetic_energy": "O 71%, P 29%", "motion": "stretches P–O symmetrically"}, {"frequency_cm-1": 1249, "symmetry": "E″", "relative_intensity": null, "raman_active": true, "kinetic_energy": "O 55%, P 44%", "motion": "stretches P–O antisymmetrically"}, {"frequency_cm-1": 1266, "symmetry": "A″ (∥ c)", "relative_intensity": 84, "raman_active": false, "kinetic_energy": "O 54%, P 46%", "motion": "stretches P–O antisymmetrically"}, {"frequency_cm-1": 1646, "symmetry": "A′", "relative_intensity": null, "raman_active": true, "kinetic_energy": "H 91%", "motion": "bends H₂O groups"}, {"frequency_cm-1": 1652, "symmetry": "E′ (⊥ c)", "relative_intensity": 22, "raman_active": true, "kinetic_energy": "H 91%", "motion": "bends H₂O groups"}, {"frequency_cm-1": 3686, "symmetry": "E′ (⊥ c)", "relative_intensity": 43, "raman_active": true, "kinetic_energy": "H 96%", "motion": "stretches O–H symmetrically"}, {"frequency_cm-1": 3690, "symmetry": "A′", "relative_intensity": null, "raman_active": true, "kinetic_energy": "H 96%", "motion": "stretches O–H symmetrically"}, {"frequency_cm-1": 3732, "symmetry": "E″", "relative_intensity": null, "raman_active": true, "kinetic_energy": "H 93%", "motion": "stretches O–H antisymmetrically"}, {"frequency_cm-1": 3734, "symmetry": "A″ (∥ c)", "relative_intensity": 58, "raman_active": false, "kinetic_energy": "H 93%", "motion": "stretches O–H antisymmetrically"}]}, "ground_state": {"method": "r²SCAN", "program": "our DFT code", "energy_above_hull_meV_per_atom": 32, "magnetic_order_without_4f_moments": "none"}, "notes_on_the_results": {"notes": ["The second strongest line, at 1266 cm⁻¹, is 84% as strong as the strongest, so a small error could make them change places.", "The Born charges, as means over directions and each element's atoms, are 4.16 for Nd, 0.50 for H, 3.57 for P and −1.49 for O. A line's dipole needn't follow from the mean Born charges, since their principal values run from −3.17 to −0.78 for O."]}, "run_times": {"this_property": ["Our DFT code, r²SCAN DFPT Γ-point phonons, permittivity and Born charges with their ground state (22 atoms, 4×4×4 k-mesh): 5.2 min on 16 vCPUs (AMD EPYC)."]}}